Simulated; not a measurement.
{"formula": "Ca3TcO6", "space_group": "R-3", "property": "band gap", "method": {"name": "HSE06, without phonons or spin–orbit coupling", "program": "dft", "known_error": "In our one test on a magnet of a 4d or 5d metal HSE06's gap was about 2 eV wider than the measured one, and in 44 magnetic insulators of 3d metals it missed by 0.7 eV on average."}, "notes": ["The least direct gap is taken within one spin.", "HSE06's band edges were sought on its k-mesh, at points where the ground state's bands lie at or near their edges, and where its own levels pointed to a narrower gap. So a place that symmetry doesn't fix is usually taken from those bands, and is only rough.", "An atomic sphere holds only a third to three quarters of a 4d or 5d ion's spin.", "Coordinates of k are in the reciprocal axes of the conventional cell.", "The remaining notes are on the crystal's structure and ground state.", "r²SCAN can choose the wrong magnetic order, or give one to a crystal that really has none."], "caution": "Some of these results are doubtful; see the notes after them.", "structure": {"cell": {"a": 9.341, "c": 10.888}, "sites": [["Ca", "18f", 0.0425, 0.27, 0.2035], ["Tc", "3a", 0, 0, 0], ["Tc", "3b", 0, 0, 0.5], ["O", "18f", 0.0268, 0.178, 0.8966], ["O", "18f", 0.0268, 0.1848, 0.4036]], "relaxed_in": "r²SCAN", "starting_structure": "a calculated one from the Alexandria database"}, "values": {"band_gap_eV": 1.44, "gap_type": "indirect", "valence_top_at": "near k = (0.09, 0.14, 0.01)", "conduction_bottom_at": "zone-boundary point k = (0.5, 0.5, 0)", "least_direct_gap_eV": 1.6, "least_direct_gap_at": "near k = (0.18, −0.15, 0.38)", "sizes_of_the_largest_moments_within_atomic_spheres_μB": {"Tc": 0.55}}, "ground_state": {"method": "r²SCAN", "program": "dft", "energy_above_hull_meV_per_atom": 0, "band_gap_eV": 0.1, "magnetic_order": "ferromagnetic"}, "notes_on_the_results": {"notes": ["Both edges belong to the majority spin.", "HSE06 can hold up moments and open a false gap in a compound of a 4d or 5d metal that is really a metal, as many ruthenates and molybdates are.", "The remaining notes are on the crystal's structure and ground state.", "A distortion to a lower symmetry strains the crystal by up to 0.7% and shifts atoms by up to 0.04 Å, which is averaged out in the structure that is given."]}, "run_times": {"this_property": ["HSE06 single point with band energies, 2 runs (20 atoms, 36 k-points, spin-polarised): 1.8 min (bands at 14 k-points) and 1.8 min (bands at 9 k-points) on 16 vCPUs (Intel Xeon)."]}}